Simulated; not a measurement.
{"formula": "MgZn2SeO6", "space_group": "C2/c", "property": "orbital make-up of the electronic states", "method": {"name": "r²SCAN, with Löwdin's projections of the states", "program": "our DFT code", "known_error": "In our tests on 61 crystals, our DFT code and VASP agreed within 0.05 eV on a centre and 1 point on a share nine times in ten, but another choice of orbitals often changes a share by 10 to 60% of itself, and typically moves a centre by 0.1 eV, or by 0.3 for an early metal's d and 0.7 for a metal's p."}, "notes": ["Our DFT code projects the states on free atoms' orbitals, made orthogonal by Löwdin's method, and our own script averages over energy, so counts and shares are approximate.", "A shell's centre is the mean energy of the middle 80% of its filled states, over all its element's atoms, and its marks are the means around their 10% and 90% points. Its count includes its share of the bonds, so a formally empty shell has one too.", "What a shell has below the lowest energy that is counted, as in the 2s bands of N, O and F, is left out, so its count can be short.", "In our tests against measurement (in arXiv:1505.05245 and arXiv:2007.11150), r²SCAN put the d states of Zn and Cd 1.6 to 3.2 eV too high.", "Energies are from the valence-band top, and states are counted down to −12 eV, or −17 for Zn 3d. A shell may have gaps between its marks, so its centre is a mean and needn't be a level. Weight in a distant band can pull a mark far out, and the centre too.", "The shares of the highest filled and the lowest empty state are means over any states that are degenerate with them. Those within 0.3 eV can differ, since a flatter band nearby can outweigh that state.", "These states are calculated without spin–orbit coupling, which would split Se 4p.", "The remaining notes are on the crystal's structure and ground state.", "The gap of an oxide of Zn, Cd, In or tetravalent Sn in r²SCAN is often half the real one."], "caution": "Some of these results are doubtful; see the notes after them.", "values": {"filled_shells": {"Zn 3d": {"electrons_per_atom": 9.9, "centre_eV": -4.27, "lower_mark_eV": -5.4, "upper_mark_eV": -2.1}, "Se 4p": {"electrons_per_atom": 1.4, "centre_eV": -6.49, "lower_mark_eV": -7.0, "upper_mark_eV": -3.6}, "O 2p": {"electrons_per_atom": 5.2, "centre_eV": -2.6, "lower_mark_eV": -6.4, "upper_mark_eV": -0.3}}, "shares_within_0.3_eV_of_the_valence_band_top_percent": {"O 2p": 91, "Zn 3d": 7, "the rest": 1}, "shares_within_0.3_eV_of_the_conduction_band_bottom_percent": {"O 2p": 32, "Zn 3d": 1, "the rest": 67}, "shares_of_the_highest_filled_state_percent": {"O 2p": 92, "Zn 3d": 7, "the rest": 1}, "shares_of_the_lowest_empty_state_percent": {"O 2p": 27, "Zn 3d": 1, "the rest": 72}}, "structure": {"cell": {"a": 9.366, "b": 8.776, "c": 5.181, "beta": 96.34}, "sites": [["Mg", "4e", 0, 0.0852, 0.25], ["Zn", "8f", 0.1819, 0.4014, 0.2884], ["Se", "4e", 0, 0.74, 0.25], ["O", "8f", 0.1013, 0.2454, 0.059], ["O", "8f", 0.1094, 0.1019, 0.6278], ["O", "8f", 0.1204, 0.3985, 0.6408]], "relaxed_in": "r²SCAN", "starting_structure": "a calculated one from the Alexandria database"}, "ground_state": {"method": "r²SCAN", "program": "our DFT code", "energy_above_hull_meV_per_atom": 79, "magnetic_order": "none"}, "notes_on_the_results": {"notes": ["The rest of the states lies in shells that aren't named, such as most elements' outer s, or in no orbital, as between the atoms. At the conduction-band bottom it is so large that the named shells are a poor description. Most metals' empty p shells aren't projected on, so their neighbours' counts and shares take in part of that weight."]}, "run_times": {"this_property": ["Our DFT code, r²SCAN single point with density of states (20 atoms, 80 k-points, 891-point k-mesh for the density of states): 30 s on 16 vCPUs (AMD EPYC)."]}}